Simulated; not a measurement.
{"formula": "Mn3Cr2O8", "space_group": "C2/m", "property": "band gap", "method": {"name": "HSE06, without phonons or spin–orbit coupling", "program": "dft", "known_error": "In our tests on 44 magnetic insulators of 3d metals, HSE06 missed the measured gap, mostly an edge of absorption, by 0.7 eV on average, and was usually too wide."}, "notes": ["Whether the gap is direct is judged in the zone of the magnetic cell, which is twice as large as the crystal's primitive cell and folds its bands.", "Excitations within a partly filled d shell can absorb light far below this gap.", "The remaining notes are on the crystal's structure and ground state.", "r²SCAN+U can choose the wrong magnetic order, or give one to a crystal that really has none."], "caution": "The crystal's structure or ground state is in some doubt; see the notes after the results.", "structure": {"cell": {"a": 9.319, "b": 5.73, "c": 5.111, "beta": 85.35}, "sites": [["Mn", "2a", 0, 0, 0], ["Mn", "4h", 0, 0.256, 0.5], ["Cr", "4i", 0.2772, 0, 0.9873], ["O", "4i", 0.1025, 0, 0.3048], ["O", "4i", 0.3957, 0, 0.6685], ["O", "8j", 0.1351, 0.2254, 0.857]], "relaxed_in": "r²SCAN+U (U = 1.7 eV on Mn and 1 eV on Cr)", "starting_structure": "a calculated one from the Open Quantum Materials Database"}, "values": {"band_gap_eV": 2.88, "gap_type": "indirect", "least_direct_gap_eV": 2.97, "sizes_of_the_largest_moments_within_atomic_spheres_μB": {"Mn": 3.27, "Cr": 2.34}}, "ground_state": {"method": "r²SCAN+U", "program": "dft", "energy_above_hull_meV_per_atom": 56, "band_gap_eV": 1.47, "magnetic_order": "antiferromagnetic"}, "notes_on_the_results": {"notes": ["The remaining notes are on the crystal's structure and ground state.", "In its magnetic order, a distortion strains the crystal by up to 0.3% and shifts atoms by up to 0.02 Å, which is averaged out in the structure that is given."]}, "run_times": {"this_property": ["HSE06 single point with band energies (26 atoms, 36 k-points, bands at 8 k-points, spin-polarised): 67 s on 16 vCPUs (AMD EPYC)."]}}